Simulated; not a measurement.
{"formula": "Ca2Ni4GaAs3", "space_group": "P-4m2", "property": "Bader charges", "method": {"name": "r²SCAN, with Bader's analysis of the density", "program": "our DFT code", "known_error": "In our tests on over 100 crystals, our DFT code's and VASP's mean charges of an element differed by 0.01 e in the median, and by about 0.3 e at most, in perchlorates, where our DFT code's match a calculation with all the electrons."}, "notes": ["Sites are numbered by element in the order of the structure's list, and are given only where an element's atoms differ by 0.05 e or more.", "A Bader charge is not an oxidation state: in a salt it's usually smaller, and in an alloy it also counts how the atoms share the space.", "Our own script averages the atoms' charges, and gives any maximum of the density on a bond between two like atoms of a non-metal or metalloid to those atoms.", "Electrons between the atoms, as in an electride, count as an atom's unless the density has a maximum there."], "structure": {"cell": {"a": 4.037, "c": 9.79}, "sites": [["Ca", "2g", 0, 0.5, 0.2461], ["Ni", "1a", 0, 0, 0], ["Ni", "1b", 0.5, 0.5, 0], ["Ni", "2g", 0, 0.5, 0.6296], ["Ga", "1c", 0.5, 0.5, 0.5], ["As", "1d", 0, 0, 0.5], ["As", "2g", 0, 0.5, 0.8692]], "relaxed_in": "r²SCAN", "starting_structure": "a calculated one from the Alexandria database"}, "values": {"mean_charges_e": {"Ca": 1.4, "Ni": -0.22, "Ga": 0.17, "As": -0.7}, "charges_of_unlike_sites_e": {"Ni1": -0.04, "Ni2": -0.03, "Ni3": -0.4, "As1": -0.59, "As2": -0.75}, "mean_basin_volumes_Å3": {"Ca": 12.8, "Ni": 14.2, "Ga": 15.5, "As": 20.5}}, "ground_state": {"method": "r²SCAN", "program": "our DFT code", "energy_above_hull_meV_per_atom": 26, "magnetic_order": "none"}, "repeats": [{"of": "Bader's analysis", "report": ["The program critic2 divided VASP's r²SCAN density of our DFT code's structure among the atoms by Bader's method.", "Bader charges, in e, as each element's mean: Ca +1.39, Ni −0.22, Ga +0.16 and As −0.69.", "Where an element's atoms differ, their charges by site are: Ni1 −0.04, Ni2 −0.04, Ni3 −0.39, As1 −0.59 and As2 −0.74."]}], "run_times": {"this_property": ["Our DFT code, r²SCAN single point with Bader charges (10 atoms, 576 k-points): 72 s on 4 vCPUs (AMD EPYC)."]}}